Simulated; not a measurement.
{"material": "amorphous Si₀.₈Ti₀.₂O₁.₂₂N₀.₅₂ on 4H-SiC", "family": "amorphous insulators on GaN and silicon carbide", "design": {"channel": "4H-SiC", "host": "Si", "guest": "Ti", "share": 0.2, "nitrogen": 0.3}, "what": "one periodic stack of amorphous Si₀.₈Ti₀.₂O₁.₂₂N₀.₅₂ and 4H-SiC(0001), with two interfaces", "formula": "Ti8C120H24N24O56Si152", "method": "Quenched from the melt with the learned potential PET-MAD, and partly relaxed in r²SCAN with the channel's inner planes held. The barriers use this stack's line-up, HSE06 edges for the channel, and dielectric-dependent PBE0 edges for the vibrating glass. The channel is two mirrored halves, whose backs are capped with hydrogen and face each other across a gap.", "check_against_measurements": {"summary": "Barriers for holes were compared with 18 photoemission values from three groups, mostly of simple oxides on GaN. A change of insulator within one group's values was 0.63 eV off, against 1.03 eV for predicting no change, but among the metal oxides alone it was hardly better than predicting no change. Barriers for electrons failed the same check (1.6 eV off, no better than no change), and oxynitrides, the interface's own dipole and the other properties are unchecked.", "properties": {"barrier for holes": {"bar": "missed, with an error in a change of 0.63 eV, where 0.5 was allowed and predicting no change gives 1.03", "least_change_taken_as_resolved": "0.65 eV"}}, "failed": {"barrier for electrons": "an error in a change of 1.63 eV, against a bar of 0.50 and 1.60 for predicting no change"}}, "known_limit": "Against 12 measured cases on GaN and SiC, ten of this method's conduction edges were within about 0.8 eV, as often high as low. MgO's was about 3 eV too low, and that of an oxide of Al and Ti 1.5 eV too high. So a change in the barrier for electrons between insulators was no better than predicting none.", "caveats": ["By our own rule, a cell is partly crystallised if its cations' strongest Bragg peak is over half a perfect crystal's. Glassy ones have 0.15 to 0.4 of it, and some lie between.", "The hybrid's gaps of these glasses can miss those of real films by about 2 eV either way. Silica's is 9.9 eV against a measured 8.9 (Afanas'ev and Stesmans, 2000), and MgO's barriers on GaN are 2.3 eV for holes and 0.1 for electrons, against a measured 1.2 and 2.8 (Supardan and colleagues, 2019)."], "against_photoemission": "This very pair wasn't compared. In the check's SiO₂ on 4H-SiC, the insulator's conduction edge over the channel's valence edge is 0.13 eV above one group's measured value, and the barrier for holes is 0.88 eV above one group's measured value. Nitrogen moves the valence edge, and this design may miss by another amount.", "quench_ps": 13.8, "partly_crystallised": false, "strongest_bragg_peak_of_the_cations": 0.21, "barriers_ev": {"electrons": 0.705, "holes": 1.596}, "r2scan_gap_at_one_k_point_ev": 0.897, "largest_force_left_ev_angstrom": 0.066, "structure_from_learned_potential": {"lattice_angstrom": [[9.228, 5.328, 0.0], [-9.228, 5.328, 0.0], [0.0, 0.0, 44.795]], "sites_fractional": [["Si", 0.003, 0.4983, 0.6108], ["Si", 0.1699, 0.835, 0.612], ["Si", 0.0013, 0.9946, 0.612], ["Si", 0.1679, 0.3294, 0.6101], ["Si", 0.3325, 0.6683, 0.6112], ["Si", 0.333, 0.1724, 0.6111], ["Si", 0.496, 0.5055, 0.6119], ["Si", 0.6696, 0.8395, 0.6126], ["Si", 0.5025, 0.0025, 0.6117], ["Si", 0.6683, 0.3434, 0.6132], ["Si", 0.8382, 0.6659, 0.6116], ["Si", 0.8375, 0.1705, 0.6112], ["C", 0.1676, 0.6688, 0.5977], ["C", 0.3366, 0.0033, 0.5986], ["C", 0.1643, 0.162, 0.5965], ["C", 0.3315, 0.5023, 0.597], ["C", 0.5015, 0.8353, 0.5979], ["C", 0.5015, 0.3397, 0.5982], ["C", 0.6696, 0.6705, 0.5996], ["C", 0.8365, 0.0012, 0.5982], ["C", 0.6673, 0.1716, 0.5992], ["C", 0.8358, 0.5002, 0.5974], ["C", 0.0025, 0.8314, 0.5975], ["C", 0.0021, 0.333, 0.5965], ["Si", 0.1666, 0.667, 0.5554], ["Si", 0.334, 0.0005, 0.5558], ["Si", 0.1656, 0.1653, 0.5551], ["Si", 0.3329, 0.5004, 0.5552], ["Si", 0.5003, 0.8336, 0.5555], ["Si", 0.5004, 0.3347, 0.5558], ["Si", 0.6672, 0.6676, 0.5562], ["Si", 0.8343, 0.0002, 0.5557], ["Si", 0.6664, 0.1679, 0.556], ["Si", 0.8335, 0.4997, 0.5555], ["Si", 0.0005, 0.8328, 0.5554], ["Si", 0.0001, 0.3329, 0.555], ["C", 0.1667, 0.5, 0.5416], ["C", 0.3333, 0.8333, 0.5416], ["C", 0.1667, 1.0, 0.5416], ["C", 0.3333, 0.3333, 0.5416], ["C", 0.5, 0.6667, 0.5416], ["C", 0.5, 0.1667, 0.5416], ["C", 0.6667, 0.5, 0.5416], ["C", 0.8333, 0.8333, 0.5416], ["C", 0.6667, 1.0, 0.5416], ["C", 0.8333, 0.3333, 0.5416], ["C", 0.0, 0.6667, 0.5416], ["C", 0.0, 0.1667, 0.5416], ["Si", 0.1667, 0.5, 0.4994], ["Si", 0.3333, 0.8333, 0.4994], ["Si", 0.1667, 1.0, 0.4994], ["Si", 0.3333, 0.3333, 0.4994], ["Si", 0.5, 0.6667, 0.4994], ["Si", 0.5, 0.1667, 0.4994], ["Si", 0.6667, 0.5, 0.4994], ["Si", 0.8333, 0.8333, 0.4994], ["Si", 0.6667, 1.0, 0.4994], ["Si", 0.8333, 0.3333, 0.4994], ["Si", 0.0, 0.6667, 0.4994], ["Si", 0.0, 0.1667, 0.4994], ["C", 0.1667, 0.6667, 0.4853], ["C", 0.3333, 0.0, 0.4853], ["C", 0.1667, 0.1667, 0.4853], ["C", 0.3333, 0.5, 0.4853], ["C", 0.5, 0.8333, 0.4853], ["C", 0.5, 0.3333, 0.4853], ["C", 0.6667, 0.6667, 0.4853], ["C", 0.8333, 0.0, 0.4853], ["C", 0.6667, 0.1667, 0.4853], ["C", 0.8333, 0.5, 0.4853], ["C", 0.0, 0.8333, 0.4853], ["C", 0.0, 0.3333, 0.4853], ["Si", 0.1667, 0.6667, 0.4431], ["Si", 0.3333, 0.0, 0.4431], ["Si", 0.1667, 0.1667, 0.4431], ["Si", 0.3333, 0.5, 0.4431], ["Si", 0.5, 0.8333, 0.4431], ["Si", 0.5, 0.3333, 0.4431], ["Si", 0.6667, 0.6667, 0.4431], ["Si", 0.8333, 0.0, 0.4431], ["Si", 0.6667, 0.1667, 0.4431], ["Si", 0.8333, 0.5, 0.4431], ["Si", 0.0, 0.8333, 0.4431], ["Si", 0.0, 0.3333, 0.4431], ["C", 1.0, 0.5, 0.4292], ["C", 0.1667, 0.8333, 0.4292], ["C", 0.0, 0.0, 0.4292], ["C", 0.1667, 0.3333, 0.4292], ["C", 0.3333, 0.6667, 0.4292], ["C", 0.3333, 0.1667, 0.4292], ["C", 0.5, 0.5, 0.4292], ["C", 0.6667, 0.8333, 0.4292], ["C", 0.5, 1.0, 0.4292], ["C", 0.6667, 0.3333, 0.4292], ["C", 0.8333, 0.6667, 0.4292], ["C", 0.8333, 0.1667, 0.4292], ["Si", 1.0, 0.5, 0.3869], ["Si", 0.1667, 0.8333, 0.3869], ["Si", 0.0, 0.0, 0.3869], ["Si", 0.1667, 0.3333, 0.3869], ["Si", 0.3333, 0.6667, 0.3869], ["Si", 0.3333, 0.1667, 0.3869], ["Si", 0.5, 0.5, 0.3869], ["Si", 0.6667, 0.8333, 0.3869], ["Si", 0.5, 1.0, 0.3869], ["Si", 0.6667, 0.3333, 0.3869], ["Si", 0.8333, 0.6667, 0.3869], ["Si", 0.8333, 0.1667, 0.3869], ["C", 0.1667, 0.6667, 0.3729], ["C", 0.3333, 0.0, 0.3729], ["C", 0.1667, 0.1667, 0.3729], ["C", 0.3333, 0.5, 0.3729], ["C", 0.5, 0.8333, 0.3729], ["C", 0.5, 0.3333, 0.3729], ["C", 0.6667, 0.6667, 0.3729], ["C", 0.8333, 0.0, 0.3729], ["C", 0.6667, 0.1667, 0.3729], ["C", 0.8333, 0.5, 0.3729], ["C", 0.0, 0.8333, 0.3729], ["C", 0.0, 0.3333, 0.3729], ["H", 0.1667, 0.6667, 0.349], ["H", 0.3333, 0.0, 0.349], ["H", 0.1667, 0.1667, 0.349], ["H", 0.3333, 0.5, 0.349], ["H", 0.5, 0.8333, 0.349], ["H", 0.5, 0.3333, 0.349], ["H", 0.6667, 0.6667, 0.349], ["H", 0.8333, 0.0, 0.349], ["H", 0.6667, 0.1667, 0.349], ["H", 0.8333, 0.5, 0.349], ["H", 0.0, 0.8333, 0.349], ["H", 0.0, 0.3333, 0.349], ["Si", 0.9943, 0.4984, 0.0009], ["Si", 0.1674, 0.837, 0.9969], ["Si", 0.9964, 0.003, 0.0011], ["Si", 0.1635, 0.3374, 0.9998], ["Si", 0.3294, 0.6683, 0.9996], ["Si", 0.3277, 0.177, 0.9972], ["Si", 0.5055, 0.5067, 0.9978], ["Si", 0.6653, 0.8383, 0.0027], ["Si", 0.4954, 0.9996, 0.9979], ["Si", 0.6602, 0.3334, 0.0002], ["Si", 0.8391, 0.6756, 0.9977], ["Si", 0.8303, 0.1659, 0.0037], ["C", 0.1625, 0.6668, 0.0136], ["C", 0.3323, 0.0073, 0.0116], ["C", 0.1629, 0.17, 0.0135], ["C", 0.3344, 0.5023, 0.0125], ["C", 0.4963, 0.8349, 0.0143], ["C", 0.4967, 0.3372, 0.0138], ["C", 0.6698, 0.6716, 0.0131], ["C", 0.8321, 0.0025, 0.0165], ["C", 0.6634, 0.1669, 0.0134], ["C", 0.8294, 0.503, 0.0129], ["C", 0.0018, 0.8384, 0.0135], ["C", 0.9976, 0.3341, 0.0152], ["Si", 0.166, 0.667, 0.0558], ["Si", 0.333, 0.0016, 0.0548], ["Si", 0.1668, 0.1671, 0.056], ["Si", 0.3339, 0.5003, 0.0555], ["Si", 0.4986, 0.8335, 0.0562], ["Si", 0.4989, 0.3339, 0.0558], ["Si", 0.6673, 0.6668, 0.0558], ["Si", 0.8335, 0.0003, 0.0576], ["Si", 0.6653, 0.1663, 0.0562], ["Si", 0.8326, 0.5013, 0.0558], ["Si", 0.0007, 0.834, 0.0557], ["Si", 0.0002, 0.3336, 0.057], ["C", 0.1667, 0.5, 0.0701], ["C", 0.3333, 0.8333, 0.0701], ["C", 0.1667, 1.0, 0.0701], ["C", 0.3333, 0.3333, 0.0701], ["C", 0.5, 0.6667, 0.0701], ["C", 0.5, 0.1667, 0.0701], ["C", 0.6667, 0.5, 0.0701], ["C", 0.8333, 0.8333, 0.0701], ["C", 0.6667, 1.0, 0.0701], ["C", 0.8333, 0.3333, 0.0701], ["C", 0.0, 0.6667, 0.0701], ["C", 0.0, 0.1667, 0.0701], ["Si", 0.1667, 0.5, 0.1124], ["Si", 0.3333, 0.8333, 0.1124], ["Si", 0.1667, 1.0, 0.1124], ["Si", 0.3333, 0.3333, 0.1124], ["Si", 0.5, 0.6667, 0.1124], ["Si", 0.5, 0.1667, 0.1124], ["Si", 0.6667, 0.5, 0.1124], ["Si", 0.8333, 0.8333, 0.1124], ["Si", 0.6667, 1.0, 0.1124], ["Si", 0.8333, 0.3333, 0.1124], ["Si", 0.0, 0.6667, 0.1124], ["Si", 0.0, 0.1667, 0.1124], ["C", 0.1667, 0.6667, 0.1265], ["C", 0.3333, 0.0, 0.1265], ["C", 0.1667, 0.1667, 0.1265], ["C", 0.3333, 0.5, 0.1265], ["C", 0.5, 0.8333, 0.1265], ["C", 0.5, 0.3333, 0.1265], ["C", 0.6667, 0.6667, 0.1265], ["C", 0.8333, 0.0, 0.1265], ["C", 0.6667, 0.1667, 0.1265], ["C", 0.8333, 0.5, 0.1265], ["C", 0.0, 0.8333, 0.1265], ["C", 0.0, 0.3333, 0.1265], ["Si", 0.1667, 0.6667, 0.1686], ["Si", 0.3333, 0.0, 0.1686], ["Si", 0.1667, 0.1667, 0.1686], ["Si", 0.3333, 0.5, 0.1686], ["Si", 0.5, 0.8333, 0.1686], ["Si", 0.5, 0.3333, 0.1686], ["Si", 0.6667, 0.6667, 0.1686], ["Si", 0.8333, 0.0, 0.1686], ["Si", 0.6667, 0.1667, 0.1686], ["Si", 0.8333, 0.5, 0.1686], ["Si", 0.0, 0.8333, 0.1686], ["Si", 0.0, 0.3333, 0.1686], ["C", 1.0, 0.5, 0.1826], ["C", 0.1667, 0.8333, 0.1826], ["C", 0.0, 0.0, 0.1826], ["C", 0.1667, 0.3333, 0.1826], ["C", 0.3333, 0.6667, 0.1826], ["C", 0.3333, 0.1667, 0.1826], ["C", 0.5, 0.5, 0.1826], ["C", 0.6667, 0.8333, 0.1826], ["C", 0.5, 1.0, 0.1826], ["C", 0.6667, 0.3333, 0.1826], ["C", 0.8333, 0.6667, 0.1826], ["C", 0.8333, 0.1667, 0.1826], ["Si", 1.0, 0.5, 0.2248], ["Si", 0.1667, 0.8333, 0.2248], ["Si", 0.0, 0.0, 0.2248], ["Si", 0.1667, 0.3333, 0.2248], ["Si", 0.3333, 0.6667, 0.2248], ["Si", 0.3333, 0.1667, 0.2248], ["Si", 0.5, 0.5, 0.2248], ["Si", 0.6667, 0.8333, 0.2248], ["Si", 0.5, 1.0, 0.2248], ["Si", 0.6667, 0.3333, 0.2248], ["Si", 0.8333, 0.6667, 0.2248], ["Si", 0.8333, 0.1667, 0.2248], ["C", 0.1667, 0.6667, 0.2389], ["C", 0.3333, 0.0, 0.2389], ["C", 0.1667, 0.1667, 0.2389], ["C", 0.3333, 0.5, 0.2389], ["C", 0.5, 0.8333, 0.2389], ["C", 0.5, 0.3333, 0.2389], ["C", 0.6667, 0.6667, 0.2389], ["C", 0.8333, 0.0, 0.2389], ["C", 0.6667, 0.1667, 0.2389], ["C", 0.8333, 0.5, 0.2389], ["C", 0.0, 0.8333, 0.2389], ["C", 0.0, 0.3333, 0.2389], ["H", 0.1667, 0.6667, 0.2628], ["H", 0.3333, 0.0, 0.2628], ["H", 0.1667, 0.1667, 0.2628], ["H", 0.3333, 0.5, 0.2628], ["H", 0.5, 0.8333, 0.2628], ["H", 0.5, 0.3333, 0.2628], ["H", 0.6667, 0.6667, 0.2628], ["H", 0.8333, 0.0, 0.2628], ["H", 0.6667, 0.1667, 0.2628], ["H", 0.8333, 0.5, 0.2628], ["H", 0.0, 0.8333, 0.2628], ["H", 0.0, 0.3333, 0.2628], ["N", 0.1835, 0.8469, 0.6513], ["Si", 0.6827, 0.0197, 0.6631], ["N", 0.5077, 0.2951, 0.909], ["O", 0.9869, 0.6299, 0.9171], ["O", 0.2847, 0.6175, 0.8314], ["O", 0.5273, 0.1398, 0.8445], ["O", 0.0396, 0.4677, 0.7979], ["O", 0.0104, 0.4819, 0.6468], ["N", 0.438, 0.6056, 0.7111], ["O", 0.6071, 0.5854, 0.9017], ["O", 0.8413, 0.4918, 0.6971], ["N", 0.514, 0.7543, 0.9219], ["N", 0.5544, 0.2451, 0.7481], ["Si", 0.5114, 0.5987, 0.9294], ["O", 0.6343, 0.795, 0.8652], ["Si", 0.9959, 0.0161, 0.9015], ["O", 0.6642, 0.062, 0.7565], ["O", 0.5166, 0.9937, 0.6504], ["Si", 0.0579, 0.2865, 0.7247], ["O", 0.3764, 0.6905, 0.773], ["N", 0.5313, 0.5085, 0.9595], ["Ti", 0.3817, 0.8252, 0.9358], ["O", 0.2567, 0.7767, 0.9044], ["O", 0.6728, 0.3786, 0.6496], ["Si", 0.2294, 0.2205, 0.6732], ["Si", 0.025, 0.6043, 0.7863], ["Si", 0.7537, 0.5225, 0.6716], ["O", 0.667, 0.5835, 0.757], ["O", 0.8499, 0.6558, 0.6482], ["N", 0.5384, 0.9654, 0.8868], ["O", 0.7214, 0.8642, 0.7294], ["Si", 0.7269, 0.7791, 0.84], ["Si", 0.625, 0.277, 0.8256], ["O", 0.1907, 0.0623, 0.6896], ["Si", 0.2019, 0.2844, 0.7784], ["O", 0.8503, 0.7437, 0.8533], ["O", 0.4511, 0.4202, 0.8567], ["Ti", 0.2956, 0.598, 0.7365], ["O", 0.6742, 0.0343, 0.6984], ["Si", 0.0901, 0.9144, 0.6722], ["N", 0.3299, 0.223, 0.9589], ["Si", 0.4553, 0.9742, 0.8562], ["O", 0.8421, 0.158, 0.9642], ["Si", 0.0161, 0.7647, 0.9398], ["O", 0.4546, 0.8843, 0.8243], ["O", 0.0165, 0.6149, 0.7454], ["Ti", 0.871, 0.5888, 0.8428], ["Si", 0.6249, 0.8775, 0.8954], ["N", 0.6293, 0.6286, 0.8151], ["Si", 0.4704, 0.4543, 0.8213], ["O", 0.9122, 0.1421, 0.735], ["Si", 0.0625, 0.3268, 0.892], ["O", 0.3271, 0.6736, 0.9634], ["O", 0.9726, 0.0102, 0.9644], ["Si", 0.3391, 0.7451, 0.8056], ["O", 0.4786, 0.5275, 0.6474], ["O", 0.8252, 0.9374, 0.8238], ["O", 0.8603, 0.8352, 0.7776], ["O", 0.1491, 0.8999, 0.7519], ["Si", 0.1091, 0.638, 0.8937], ["O", 0.9668, 0.4543, 0.965], ["O", 0.9299, 0.2969, 0.9152], ["O", 0.0005, 0.9621, 0.6486], ["Si", 0.4732, 0.5075, 0.6834], ["Si", 0.1227, 0.7824, 0.7263], ["N", 0.1891, 0.7548, 0.7938], ["Si", 0.7596, 0.6622, 0.7864], ["O", 0.331, 0.6864, 0.6482], ["O", 0.6876, 0.8673, 0.9667], ["N", 0.831, 0.1685, 0.6498], ["O", 0.3548, 0.437, 0.9158], ["O", 0.7239, 0.4051, 0.8482], ["Si", 0.1993, 0.9174, 0.7873], ["N", 0.0898, 0.9369, 0.8121], ["O", 0.1465, 0.5049, 0.8939], ["Ti", 0.6359, 0.6712, 0.7254], ["O", 0.6341, 0.315, 0.9641], ["Si", 0.4317, 0.207, 0.7728], ["O", 0.3253, 0.1875, 0.6463], ["N", 0.8751, 0.6027, 0.7984], ["N", 0.1129, 0.2038, 0.9082], ["O", 0.2948, 0.221, 0.7633], ["Ti", 0.3211, 0.8173, 0.6719], ["Si", 0.9768, 0.323, 0.9498], ["Ti", 0.0984, 0.8844, 0.8534], ["O", 0.5112, 0.3281, 0.8064], ["N", 0.138, 0.3343, 0.961], ["Si", 0.5113, 0.3308, 0.9452], ["O", 0.0911, 0.2207, 0.695], ["Si", 0.6825, 0.2226, 0.7627], ["O", 0.837, 0.3472, 0.7485], ["Ti", 0.0161, 0.3292, 0.6664], ["O", 0.7084, 0.2504, 0.7989], ["N", 0.2951, 0.3936, 0.808], ["Ti", 0.1502, 0.4347, 0.8258], ["Si", 0.824, 0.9928, 0.9494], ["O", 0.0246, 0.8931, 0.9169], ["O", 0.0222, 0.7961, 0.7001], ["N", 0.2561, 0.7549, 0.7121], ["Si", 0.4931, 0.4197, 0.8916], ["O", 0.3634, 0.05, 0.7895], ["N", 0.1654, 0.3114, 0.6476], ["Si", 0.9579, 0.9734, 0.8006], ["O", 0.0455, 0.3055, 0.856], ["O", 0.0425, 0.1436, 0.7889], ["Si", 0.7439, 0.0245, 0.7306], ["O", 0.3667, 0.3431, 0.6921], ["O", 0.2846, 0.9417, 0.8578], ["Si", 0.235, 0.286, 0.9372], ["O", 0.6713, 0.8706, 0.6493], ["N", 0.815, 0.9725, 0.9117], ["O", 0.8675, 0.6964, 0.9613], ["N", 0.0484, 0.6625, 0.8594], ["N", 0.6519, 0.5742, 0.6919], ["O", 0.0389, 0.0084, 0.8672], ["N", 0.1819, 0.3848, 0.751], ["Si", 0.9234, 0.4603, 0.7229], ["N", 0.0418, 0.4208, 0.707], ["O", 0.4906, 0.984, 0.9617], ["N", 0.169, 0.828, 0.9597]]}, "structure_after_r2scan": {"lattice_angstrom": [[9.228, 5.328, 0.0], [-9.228, 5.328, 0.0], [0.0, 0.0, 44.795]], "sites_fractional": [["Si", 0.0036, 0.4974, 0.6112], ["Si", 0.1701, 0.8336, 0.6124], ["Si", 0.0017, 0.9931, 0.6123], ["Si", 0.1685, 0.3279, 0.6102], ["Si", 0.333, 0.667, 0.6113], ["Si", 0.3331, 0.1703, 0.6112], ["Si", 0.4963, 0.5035, 0.6121], ["Si", 0.6697, 0.8375, 0.6126], ["Si", 0.5028, 0.0008, 0.6119], ["Si", 0.6683, 0.3414, 0.6133], ["Si", 0.8377, 0.664, 0.6121], ["Si", 0.8368, 0.1685, 0.6115], ["C", 0.1679, 0.6675, 0.5978], ["C", 0.337, 0.002, 0.5988], ["C", 0.1647, 0.1605, 0.5965], ["C", 0.3322, 0.501, 0.5972], ["C", 0.5018, 0.8339, 0.5979], ["C", 0.5014, 0.3377, 0.5984], ["C", 0.6695, 0.6687, 0.5998], ["C", 0.8371, 0.0001, 0.5983], ["C", 0.6673, 0.1703, 0.5993], ["C", 0.8362, 0.499, 0.5977], ["C", 0.002, 0.8297, 0.5978], ["C", 0.0021, 0.3317, 0.5968], ["Si", 0.1666, 0.6668, 0.5556], ["Si", 0.3341, 0.0002, 0.5559], ["Si", 0.1655, 0.165, 0.5552], ["Si", 0.3329, 0.5003, 0.5553], ["Si", 0.5002, 0.8333, 0.5556], ["Si", 0.5004, 0.3344, 0.5559], ["Si", 0.6672, 0.6673, 0.5563], ["Si", 0.8346, 0.0001, 0.5559], ["Si", 0.6664, 0.1677, 0.5561], ["Si", 0.8337, 0.4996, 0.5556], ["Si", 0.0005, 0.8325, 0.5556], ["Si", 0.0001, 0.3325, 0.5552], ["C", 0.1667, 0.5, 0.5416], ["C", 0.3333, 0.8333, 0.5416], ["C", 0.1667, 1.0, 0.5416], ["C", 0.3333, 0.3333, 0.5416], ["C", 0.5, 0.6667, 0.5416], ["C", 0.5, 0.1667, 0.5416], ["C", 0.6667, 0.5, 0.5416], ["C", 0.8333, 0.8333, 0.5416], ["C", 0.6667, 1.0, 0.5416], ["C", 0.8333, 0.3333, 0.5416], ["C", 0.0, 0.6667, 0.5416], ["C", 0.0, 0.1667, 0.5416], ["Si", 0.1667, 0.5, 0.4994], ["Si", 0.3333, 0.8333, 0.4994], ["Si", 0.1667, 1.0, 0.4994], ["Si", 0.3333, 0.3333, 0.4994], ["Si", 0.5, 0.6667, 0.4994], ["Si", 0.5, 0.1667, 0.4994], ["Si", 0.6667, 0.5, 0.4994], ["Si", 0.8333, 0.8333, 0.4994], ["Si", 0.6667, 1.0, 0.4994], ["Si", 0.8333, 0.3333, 0.4994], ["Si", 0.0, 0.6667, 0.4994], ["Si", 0.0, 0.1667, 0.4994], ["C", 0.1667, 0.6667, 0.4853], ["C", 0.3333, 0.0, 0.4853], ["C", 0.1667, 0.1667, 0.4853], ["C", 0.3333, 0.5, 0.4853], ["C", 0.5, 0.8333, 0.4853], ["C", 0.5, 0.3333, 0.4853], ["C", 0.6667, 0.6667, 0.4853], ["C", 0.8333, 0.0, 0.4853], ["C", 0.6667, 0.1667, 0.4853], ["C", 0.8333, 0.5, 0.4853], ["C", 0.0, 0.8333, 0.4853], ["C", 0.0, 0.3333, 0.4853], ["Si", 0.1667, 0.6667, 0.4431], ["Si", 0.3333, 0.0, 0.4431], ["Si", 0.1667, 0.1667, 0.4431], ["Si", 0.3333, 0.5, 0.4431], ["Si", 0.5, 0.8333, 0.4431], ["Si", 0.5, 0.3333, 0.4431], ["Si", 0.6667, 0.6667, 0.4431], ["Si", 0.8333, 0.0, 0.4431], ["Si", 0.6667, 0.1667, 0.4431], ["Si", 0.8333, 0.5, 0.4431], ["Si", 0.0, 0.8333, 0.4431], ["Si", 0.0, 0.3333, 0.4431], ["C", 1.0, 0.5, 0.4292], ["C", 0.1667, 0.8333, 0.4292], ["C", 0.0, 0.0, 0.4292], ["C", 0.1667, 0.3333, 0.4292], ["C", 0.3333, 0.6667, 0.4292], ["C", 0.3333, 0.1667, 0.4292], ["C", 0.5, 0.5, 0.4292], ["C", 0.6667, 0.8333, 0.4292], ["C", 0.5, 1.0, 0.4292], ["C", 0.6667, 0.3333, 0.4292], ["C", 0.8333, 0.6667, 0.4292], ["C", 0.8333, 0.1667, 0.4292], ["Si", 1.0, 0.5, 0.3869], ["Si", 0.1667, 0.8333, 0.3869], ["Si", 0.0, 0.0, 0.3869], ["Si", 0.1667, 0.3333, 0.3869], ["Si", 0.3333, 0.6667, 0.3869], ["Si", 0.3333, 0.1667, 0.3869], ["Si", 0.5, 0.5, 0.3869], ["Si", 0.6667, 0.8333, 0.3869], ["Si", 0.5, 1.0, 0.3869], ["Si", 0.6667, 0.3333, 0.3869], ["Si", 0.8333, 0.6667, 0.3869], ["Si", 0.8333, 0.1667, 0.3869], ["C", 0.1667, 0.6667, 0.3729], ["C", 0.3333, 0.0, 0.3729], ["C", 0.1667, 0.1667, 0.3729], ["C", 0.3333, 0.5, 0.3729], ["C", 0.5, 0.8333, 0.3729], ["C", 0.5, 0.3333, 0.3729], ["C", 0.6667, 0.6667, 0.3729], ["C", 0.8333, 0.0, 0.3729], ["C", 0.6667, 0.1667, 0.3729], ["C", 0.8333, 0.5, 0.3729], ["C", 0.0, 0.8333, 0.3729], ["C", 0.0, 0.3333, 0.3729], ["H", 0.1667, 0.6667, 0.349], ["H", 0.3333, 0.0, 0.349], ["H", 0.1667, 0.1667, 0.349], ["H", 0.3333, 0.5, 0.349], ["H", 0.5, 0.8333, 0.349], ["H", 0.5, 0.3333, 0.349], ["H", 0.6667, 0.6667, 0.349], ["H", 0.8333, 0.0, 0.349], ["H", 0.6667, 0.1667, 0.349], ["H", 0.8333, 0.5, 0.349], ["H", 0.0, 0.8333, 0.349], ["H", 0.0, 0.3333, 0.349], ["Si", 0.9944, 0.4956, 0.0009], ["Si", 0.1667, 0.8334, 0.9971], ["Si", 0.9962, 0.0002, 0.0013], ["Si", 0.1639, 0.3352, 0.0], ["Si", 0.3302, 0.666, 0.9998], ["Si", 0.3277, 0.1733, 0.9977], ["Si", 0.5058, 0.5038, 0.998], ["Si", 0.6655, 0.8361, 0.0028], ["Si", 0.4952, 0.9966, 0.9981], ["Si", 0.6606, 0.3308, 0.0004], ["Si", 0.8391, 0.6726, 0.998], ["Si", 0.8301, 0.1634, 0.0039], ["C", 0.1629, 0.6642, 0.0135], ["C", 0.3321, 0.0042, 0.0117], ["C", 0.1626, 0.1676, 0.0136], ["C", 0.3347, 0.5002, 0.0126], ["C", 0.4966, 0.8327, 0.0144], ["C", 0.4971, 0.3346, 0.014], ["C", 0.6698, 0.6696, 0.0131], ["C", 0.8321, 0.0004, 0.0165], ["C", 0.6635, 0.1646, 0.0134], ["C", 0.8297, 0.5006, 0.013], ["C", 0.0016, 0.8361, 0.0136], ["C", 0.9975, 0.3318, 0.0153], ["Si", 0.1659, 0.6663, 0.0557], ["Si", 0.333, 0.001, 0.0548], ["Si", 0.1665, 0.1666, 0.056], ["Si", 0.3339, 0.4999, 0.0555], ["Si", 0.4987, 0.833, 0.0562], ["Si", 0.499, 0.3334, 0.0558], ["Si", 0.6673, 0.6666, 0.0557], ["Si", 0.8334, 1.0, 0.0576], ["Si", 0.6652, 0.1657, 0.0562], ["Si", 0.8326, 0.5008, 0.0557], ["Si", 0.0006, 0.8337, 0.0557], ["Si", 0.0001, 0.3332, 0.057], ["C", 0.1667, 0.5, 0.0701], ["C", 0.3333, 0.8333, 0.0701], ["C", 0.1667, 1.0, 0.0701], ["C", 0.3333, 0.3333, 0.0701], ["C", 0.5, 0.6667, 0.0701], ["C", 0.5, 0.1667, 0.0701], ["C", 0.6667, 0.5, 0.0701], ["C", 0.8333, 0.8333, 0.0701], ["C", 0.6667, 1.0, 0.0701], ["C", 0.8333, 0.3333, 0.0701], ["C", 0.0, 0.6667, 0.0701], ["C", 0.0, 0.1667, 0.0701], ["Si", 0.1667, 0.5, 0.1124], ["Si", 0.3333, 0.8333, 0.1124], ["Si", 0.1667, 1.0, 0.1124], ["Si", 0.3333, 0.3333, 0.1124], ["Si", 0.5, 0.6667, 0.1124], ["Si", 0.5, 0.1667, 0.1124], ["Si", 0.6667, 0.5, 0.1124], ["Si", 0.8333, 0.8333, 0.1124], ["Si", 0.6667, 1.0, 0.1124], ["Si", 0.8333, 0.3333, 0.1124], ["Si", 0.0, 0.6667, 0.1124], ["Si", 0.0, 0.1667, 0.1124], ["C", 0.1667, 0.6667, 0.1265], ["C", 0.3333, 0.0, 0.1265], ["C", 0.1667, 0.1667, 0.1265], ["C", 0.3333, 0.5, 0.1265], ["C", 0.5, 0.8333, 0.1265], ["C", 0.5, 0.3333, 0.1265], ["C", 0.6667, 0.6667, 0.1265], ["C", 0.8333, 0.0, 0.1265], ["C", 0.6667, 0.1667, 0.1265], ["C", 0.8333, 0.5, 0.1265], ["C", 0.0, 0.8333, 0.1265], ["C", 0.0, 0.3333, 0.1265], ["Si", 0.1667, 0.6667, 0.1686], ["Si", 0.3333, 0.0, 0.1686], ["Si", 0.1667, 0.1667, 0.1686], ["Si", 0.3333, 0.5, 0.1686], ["Si", 0.5, 0.8333, 0.1686], ["Si", 0.5, 0.3333, 0.1686], ["Si", 0.6667, 0.6667, 0.1686], ["Si", 0.8333, 0.0, 0.1686], ["Si", 0.6667, 0.1667, 0.1686], ["Si", 0.8333, 0.5, 0.1686], ["Si", 0.0, 0.8333, 0.1686], ["Si", 0.0, 0.3333, 0.1686], ["C", 1.0, 0.5, 0.1826], ["C", 0.1667, 0.8333, 0.1826], ["C", 0.0, 0.0, 0.1826], ["C", 0.1667, 0.3333, 0.1826], ["C", 0.3333, 0.6667, 0.1826], ["C", 0.3333, 0.1667, 0.1826], ["C", 0.5, 0.5, 0.1826], ["C", 0.6667, 0.8333, 0.1826], ["C", 0.5, 1.0, 0.1826], ["C", 0.6667, 0.3333, 0.1826], ["C", 0.8333, 0.6667, 0.1826], ["C", 0.8333, 0.1667, 0.1826], ["Si", 1.0, 0.5, 0.2248], ["Si", 0.1667, 0.8333, 0.2248], ["Si", 0.0, 0.0, 0.2248], ["Si", 0.1667, 0.3333, 0.2248], ["Si", 0.3333, 0.6667, 0.2248], ["Si", 0.3333, 0.1667, 0.2248], ["Si", 0.5, 0.5, 0.2248], ["Si", 0.6667, 0.8333, 0.2248], ["Si", 0.5, 1.0, 0.2248], ["Si", 0.6667, 0.3333, 0.2248], ["Si", 0.8333, 0.6667, 0.2248], ["Si", 0.8333, 0.1667, 0.2248], ["C", 0.1667, 0.6667, 0.2389], ["C", 0.3333, 0.0, 0.2389], ["C", 0.1667, 0.1667, 0.2389], ["C", 0.3333, 0.5, 0.2389], ["C", 0.5, 0.8333, 0.2389], ["C", 0.5, 0.3333, 0.2389], ["C", 0.6667, 0.6667, 0.2389], ["C", 0.8333, 0.0, 0.2389], ["C", 0.6667, 0.1667, 0.2389], ["C", 0.8333, 0.5, 0.2389], ["C", 0.0, 0.8333, 0.2389], ["C", 0.0, 0.3333, 0.2389], ["H", 0.1667, 0.6667, 0.2628], ["H", 0.3333, 0.0, 0.2628], ["H", 0.1667, 0.1667, 0.2628], ["H", 0.3333, 0.5, 0.2628], ["H", 0.5, 0.8333, 0.2628], ["H", 0.5, 0.3333, 0.2628], ["H", 0.6667, 0.6667, 0.2628], ["H", 0.8333, 0.0, 0.2628], ["H", 0.6667, 0.1667, 0.2628], ["H", 0.8333, 0.5, 0.2628], ["H", 0.0, 0.8333, 0.2628], ["H", 0.0, 0.3333, 0.2628], ["N", 0.1838, 0.8436, 0.6518], ["Si", 0.6823, 0.0155, 0.6632], ["N", 0.5061, 0.2872, 0.9095], ["O", 0.9871, 0.6223, 0.9174], ["O", 0.2831, 0.6021, 0.8314], ["O", 0.525, 0.1259, 0.8439], ["O", 0.0392, 0.4551, 0.7979], ["O", 0.0125, 0.4807, 0.6472], ["N", 0.4372, 0.5974, 0.7118], ["O", 0.6072, 0.5755, 0.9016], ["O", 0.8431, 0.488, 0.6972], ["N", 0.5158, 0.7464, 0.9219], ["N", 0.5555, 0.2349, 0.7487], ["Si", 0.5129, 0.5913, 0.9293], ["O", 0.6362, 0.7871, 0.8654], ["Si", 0.995, 0.0081, 0.9017], ["O", 0.6645, 0.0516, 0.7568], ["O", 0.5174, 0.9911, 0.6507], ["Si", 0.0564, 0.2758, 0.7247], ["O", 0.3742, 0.6758, 0.773], ["N", 0.5323, 0.5032, 0.9596], ["Ti", 0.3846, 0.8202, 0.936], ["O", 0.2573, 0.7662, 0.9048], ["O", 0.6731, 0.3743, 0.6498], ["Si", 0.2275, 0.2142, 0.6732], ["Si", 0.0242, 0.5921, 0.7869], ["Si", 0.7536, 0.5174, 0.6718], ["O", 0.6637, 0.5715, 0.7575], ["O", 0.8485, 0.6527, 0.6488], ["N", 0.5368, 0.9552, 0.8871], ["O", 0.7212, 0.853, 0.7309], ["Si", 0.7273, 0.7691, 0.8401], ["Si", 0.6244, 0.2651, 0.8258], ["O", 0.1904, 0.0572, 0.6902], ["Si", 0.2017, 0.2716, 0.7782], ["O", 0.8533, 0.7365, 0.8533], ["O", 0.4475, 0.4089, 0.857], ["Ti", 0.2922, 0.5862, 0.7369], ["O", 0.6715, 0.0194, 0.6987], ["Si", 0.0901, 0.9099, 0.6726], ["N", 0.33, 0.2193, 0.9595], ["Si", 0.4533, 0.9619, 0.8565], ["O", 0.8423, 0.1542, 0.9643], ["Si", 0.015, 0.7571, 0.94], ["O", 0.4518, 0.8695, 0.8248], ["O", 0.0161, 0.6056, 0.7453], ["Ti", 0.8679, 0.5767, 0.8436], ["Si", 0.6258, 0.8695, 0.8955], ["N", 0.6301, 0.6163, 0.8158], ["Si", 0.4689, 0.4419, 0.8216], ["O", 0.9117, 0.1302, 0.7349], ["Si", 0.0622, 0.3178, 0.8924], ["O", 0.331, 0.6704, 0.9635], ["O", 0.972, 0.0054, 0.9645], ["Si", 0.3369, 0.7311, 0.8059], ["O", 0.4774, 0.5214, 0.6478], ["O", 0.8252, 0.9266, 0.8235], ["O", 0.8608, 0.8218, 0.7778], ["O", 0.1481, 0.8881, 0.7525], ["Si", 0.109, 0.6289, 0.8943], ["O", 0.9665, 0.4497, 0.965], ["O", 0.9296, 0.289, 0.9153], ["O", 0.0022, 0.9605, 0.649], ["Si", 0.4715, 0.5, 0.6837], ["Si", 0.1211, 0.7741, 0.7263], ["N", 0.1881, 0.7418, 0.7944], ["Si", 0.7594, 0.6494, 0.7869], ["O", 0.331, 0.6826, 0.6484], ["O", 0.6877, 0.8651, 0.9668], ["N", 0.8298, 0.166, 0.6502], ["O", 0.3545, 0.4297, 0.9158], ["O", 0.7209, 0.3921, 0.8488], ["Si", 0.1992, 0.9051, 0.7878], ["N", 0.0896, 0.9254, 0.8125], ["O", 0.146, 0.4957, 0.8943], ["Ti", 0.6332, 0.6605, 0.7262], ["O", 0.6339, 0.3103, 0.9644], ["Si", 0.4311, 0.1941, 0.773], ["O", 0.322, 0.181, 0.6465], ["N", 0.8745, 0.59, 0.799], ["N", 0.1129, 0.1954, 0.9087], ["O", 0.2952, 0.2089, 0.7633], ["Ti", 0.3203, 0.812, 0.6722], ["Si", 0.9769, 0.3188, 0.9499], ["Ti", 0.0966, 0.8758, 0.854], ["O", 0.5103, 0.3157, 0.8069], ["N", 0.1375, 0.3296, 0.9611], ["Si", 0.511, 0.3247, 0.9455], ["O", 0.0887, 0.2137, 0.6944], ["Si", 0.6837, 0.2128, 0.7631], ["O", 0.8376, 0.3373, 0.7484], ["Ti", 0.0159, 0.3266, 0.6662], ["O", 0.7105, 0.2405, 0.7993], ["N", 0.2937, 0.3793, 0.8081], ["Ti", 0.1484, 0.4198, 0.8258], ["Si", 0.8243, 0.9889, 0.9495], ["O", 0.021, 0.8824, 0.9165], ["O", 0.021, 0.7919, 0.7007], ["N", 0.2554, 0.7473, 0.7119], ["Si", 0.49, 0.4098, 0.8918], ["O", 0.3634, 0.0375, 0.7898], ["N", 0.165, 0.3082, 0.6478], ["Si", 0.9577, 0.9609, 0.8006], ["O", 0.0432, 0.2945, 0.8564], ["O", 0.0424, 0.1313, 0.789], ["Si", 0.7431, 0.0134, 0.7309], ["O", 0.3645, 0.336, 0.6924], ["O", 0.2823, 0.9294, 0.8583], ["Si", 0.2339, 0.2792, 0.9377], ["O", 0.6723, 0.8676, 0.6493], ["N", 0.8152, 0.9668, 0.9118], ["O", 0.8672, 0.6908, 0.9616], ["N", 0.0458, 0.6502, 0.8598], ["N", 0.6494, 0.5648, 0.6923], ["O", 0.0393, 0.0015, 0.8674], ["N", 0.1812, 0.3732, 0.7509], ["Si", 0.9221, 0.4521, 0.723], ["N", 0.0394, 0.4102, 0.7072], ["O", 0.4908, 0.9788, 0.9619], ["N", 0.1672, 0.8227, 0.9599]]}, "definitions": "The barrier for holes is the channel's valence edge less the insulator's, and that for electrons is the insulator's conduction edge less the channel's. By our own rule, the glass's valence edge passes over one filled level for every 20 anions, which in oxides usually puts it 0.2 to 0.7 eV under the highest, and with nitrogen can put it further. Its conduction edge passes over up to as many empty levels that are spread over fewer than ten atoms.", "run_times": ["r²SCAN and HSE06 on the channel's crystal (8 atoms): 8 s on 16 vCPUs (Intel Xeon).", "melt, quench and vibrations of the glass with PET-MAD, 6 runs (123 atoms): 1,747 to 1,955 s each on 4 vCPUs (AMD EPYC).", "r²SCAN relaxation of the glass in the DFT code, 6 runs (123 atoms): 165 to 798 s each on 16 vCPUs (Intel Xeon).", "levels of the glass in the DFT code, once with HSE06 and twice with dielectric-dependent PBE0, 6 runs (123 atoms): 426 to 1,666 s each on 16 vCPUs (Intel Xeon).", "melt and quench of the insulator on the channel with PET-MAD, 10 runs (288 atoms): 859 to 1,303 s each on 16 vCPUs (AMD EPYC, Intel Xeon).", "r²SCAN relaxation of the stack in the DFT code, 10 runs (384 atoms): 230 to 464 s each on 16 vCPUs (Intel Xeon)."]}